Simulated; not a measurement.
{"formula": "LiRuO2", "space_group": "Pnnm", "property": "Bader charges", "method": {"name": "r²SCAN, with Bader's analysis of the density", "program": "our DFT code", "known_error": "In our tests on over 100 crystals, our DFT code's and VASP's mean charges of an element differed by 0.01 e in the median, and by about 0.3 e at most, in perchlorates, where our DFT code's match a calculation with all the electrons."}, "notes": ["A Bader charge is not an oxidation state: in a salt it's usually smaller, and in an alloy it also counts how the atoms share the space.", "Our own script averages the atoms' charges, and gives any maximum of the density on a bond between two like atoms of a non-metal or metalloid to those atoms.", "Electrons between the atoms, as in an electride, count as an atom's unless the density has a maximum there.", "The remaining notes are on the crystal's structure and ground state.", "Without a U, r²SCAN can turn an insulating oxide or halide with moments into a metal.", "r²SCAN can give a metal moments that are too large, or that the real one lacks, and can choose the wrong order."], "caution": "The crystal's structure or ground state is in some doubt; see the notes after the results.", "structure": {"cell": {"a": 4.978, "b": 5.083, "c": 2.743}, "sites": [["Li", "2a", 0, 0, 0], ["Ru", "2c", 0, 0.5, 0], ["O", "4g", 0.3297, 0.2516, 0]], "relaxed_in": "r²SCAN", "starting_structure": "a calculated one from the Materials Project"}, "values": {"mean_charges_e": {"Li": 0.89, "Ru": 1.42, "O": -1.16}, "mean_basin_volumes_Å3": {"Li": 2.6, "Ru": 11.3, "O": 10.4}}, "ground_state": {"method": "r²SCAN", "program": "our DFT code", "energy_above_hull_meV_per_atom": 93, "magnetic_order": "ferromagnetic", "kind_of_order_is_decided_in_this_method": false}, "notes_on_the_results": {"notes": ["The remaining notes are on the crystal's structure and ground state.", "The magnetic order is undecided, since the lowest states are too close to rank with confidence."]}, "run_times": {"this_property": ["Our DFT code, r²SCAN single point with Bader charges (8 atoms, 1,274 k-points, spin-polarised): 30 s on 16 vCPUs (AMD EPYC)."]}}